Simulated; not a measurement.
{"material": "amorphous Si₆₆B₃₄ oxynitride with 13% N", "nominal_atomic_percent": {"B": 12.51, "N": 8.22, "O": 54.99, "Si": 24.28}, "how_its_cells_were_made": "The learned potential PET-MAD-S 1.6 cooled 6 melts of about 100 atoms (starting temperature 4100 to 4500 K) at 110 to 120 K/ps, with its pressure corrected to DFT's, to 45% of their starting temperature, and then to 300 K in a few ps. VASP, in r²SCAN+rVV10 without spin, then relaxed each glass's atoms and volume at 0 K. Springs kept the hot anions from pairing. So fast a quench leaves more disorder than a real glass has, and the composition may really crystallise or unmix.", "cell": "Number 4 of 6. One cell's values scatter about the glass's.", "atoms_in_the_cell": {"B": 13, "N": 9, "O": 56, "Si": 25}, "structure": {"method": "A learned potential's quench, last relaxed in r²SCAN+rVV10 by our DFT code.", "cubic_cell_side_angstrom": 11.074, "positions_angstrom": {"B": [[6.17, 9.75, 2.18], [3.72, 4.19, 5.89], [5.09, 7.92, 1.35], [8.93, 7.9, 8.61], [10.04, 2.33, 2.65], [9.37, 9.24, 6.68], [4.57, 10.63, 3.55], [6.22, 1.45, 10.17], [7.82, 11.01, 5.91], [0.52, 9.44, 3.15], [7.24, 7.58, 2.21], [11.05, 10.4, 5.25], [0.11, 4.59, 8.39]], "N": [[10.69, 9.24, 6.06], [6.2, 6.95, 1.45], [5.75, 5.68, 10.09], [5.43, 9.33, 1.04], [5.83, 10.93, 2.94], [8.64, 8.05, 7.2], [9.67, 2.76, 4.01], [9.26, 2.56, 1.41], [3.73, 7.69, 1.68]], "O": [[0.76, 6.75, 6.76], [0.36, 5.23, 4.6], [4.46, 10.53, 4.91], [3.66, 2.82, 5.96], [6.42, 4.39, 7.77], [2.59, 4.97, 6.03], [4.4, 5.06, 1.42], [1.38, 5.03, 8.99], [8.18, 4.52, 2.95], [9.01, 5.15, 0.41], [6.91, 8.59, 9.98], [6.77, 4.1, 0.91], [1.95, 2.66, 7.93], [1.35, 9.07, 2.14], [9.58, 8.5, 0.69], [7.37, 1.6, 10.88], [4.62, 8.42, 9.79], [7.02, 8.84, 2.76], [1.26, 7.62, 4.42], [9.57, 8.96, 9.19], [6.33, 8.84, 5.87], [7.05, 2.22, 3.52], [10.28, 9.04, 3.11], [7.5, 3.79, 5.5], [10.61, 0.58, 5.46], [1.94, 7.78, 9.52], [9.41, 11.07, 10.9], [2.27, 5.89, 0.24], [10.09, 4.5, 9.16], [0.89, 10.23, 4.21], [6.56, 0.3, 6.35], [2.25, 5.69, 2.86], [7.06, 6.25, 5.81], [0.12, 1.56, 2.84], [5.69, 2.61, 9.62], [3.5, 10.26, 2.81], [2.41, 2.99, 10.62], [3.92, 4.24, 8.65], [2.88, 9.77, 0.17], [8.65, 6.71, 9.27], [1.18, 2.49, 5.3], [10.95, 6.56, 10.45], [4.92, 4.79, 5.64], [8.17, 0.27, 2.04], [0.09, 4.35, 7.07], [8.68, 10.43, 6.77], [10.95, 6.65, 2.33], [2.41, 0.5, 6.5], [6.06, 7.21, 7.89], [8.46, 7.06, 2.48], [0.49, 9.76, 10.54], [4.47, 10.08, 7.38], [2.27, 8.92, 6.47], [8.13, 0.06, 4.6], [5.7, 0.13, 10.04], [2.29, 10.27, 8.75]], "Si": [[7.27, 0.64, 3.35], [9.99, 9.58, 10.62], [1.42, 6.37, 10.07], [0.91, 6.3, 3.51], [2.28, 2.09, 6.44], [2.85, 10.21, 7.26], [5.64, 9.6, 10.44], [2.91, 9.25, 1.71], [6.45, 4.8, 6.2], [5.49, 4.19, 9.08], [8.09, 3.36, 4.08], [3.15, 6.06, 1.58], [1.93, 9.36, 10.01], [8.61, 1.09, 0.71], [2.57, 3.49, 9.19], [1.0, 5.27, 6.09], [5.87, 7.35, 9.47], [9.83, 7.83, 2.13], [8.33, 4.05, 1.4], [5.83, 5.41, 0.73], [9.61, 5.72, 10.13], [5.47, 10.2, 6.13], [7.06, 7.62, 6.67], [0.96, 8.14, 5.95], [11.01, 1.83, 4.5]]}}, "density": {"method": "The volume that VASP's r²SCAN+rVV10 gave after the learned potential's quench.", "known_error": "It was 4% from the measured density (root mean square) in 45 oxide glasses and dense films.", "g_per_cm3": 2.28}, "thermal_conductivity": {"method": "Calculated by the harmonic theory of Allen and Feldman, in r²SCAN+rVV10 without spin, by our plane-wave PAW DFT code. That relaxed the cell's atoms again at its volume, to 0.003 eV/Å, and found its force constants by perturbation theory, at 500 eV and Γ. They were interpolated to 4×4×4 wavevectors, with the long-ranged forces of the Born charges. A mode's diffusivity sums its couplings to the others by the heat flux, and we gave that sum's delta function a Gaussian's standard deviation of 1.7 meV, which is four spacings of the lower half of the modes. The modes have Bose–Einstein statistics, and the structure is frozen at every temperature. Anharmonicity, the long free paths of sound waves, any electrons' heat and a film's interfaces are left out.", "known_error": "It usually reads low, and it failed its check on films. For about 55 bulk oxide glasses at room temperature, it gave a median 0.8 of the measured value, and 0.65 to 1.1 for eight in ten. About a quarter of those were measured as diffusivities, which we multiplied by our own heat capacities. For 19 oxide and nitride films the median was 0.8 too, but that range was 0.5 to 1.6, and it predicted the changes between one laboratory's films no better than assuming none. In–Zn and In–Ga–Zn oxides read 0.45 to 0.75, and no oxide of Hf or Zr could be checked. Other temperatures are nearly unchecked, and the cold values can be much lower still, as Si₃N₄'s was at 100 K.", "at_300_k_w_per_m_k": 0.84, "along_x_y_and_z_at_300_k_w_per_m_k": [0.898, 0.811, 0.812], "by_temperature_w_per_m_k": {"100 K": 0.386, "150 K": 0.554, "200 K": 0.677, "250 K": 0.769, "300 K": 0.84, "400 K": 0.942, "500 K": 1.01, "600 K": 1.05}}, "dielectric_response": {"method": "Perturbation theory in r²SCAN+rVV10 by our DFT code, on a shifted 2×2×2 mesh, with the ions' part from the harmonic modes at Γ. One soft mode can dominate that part in a cell.", "known_error": "These weren't themselves checked against measurements. In 356 oxide cells both constants were a median 2% above those of a method in VASP, whose static constant erred by about 25% against measured oxides. That one was 1.6 to 1.8 times too high for five of nine films with much La or Zr, and only 0.4 to 0.6 of the four highest measured constants, those of Nb₂O₅, SrTa₂O₆, LaLuO₃ and a bismuth borate.", "electronic_dielectric_constant": 2.38, "static_dielectric_constant": 4.28, "mean_born_charges_e": {"B": 2.11, "N": -1.88, "O": -1.63, "Si": 3.23}}, "run_times": ["r²SCAN+rVV10 relaxation, perturbation theory with a field and Allen–Feldman sums in our DFT code (103 atoms): 426 s on 16 vCPUs (AMD EPYC)."]}